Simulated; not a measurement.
{"formula": "Sr2Cu4AuGe3", "space_group": "P-4m2", "property": "orbital make-up of the electronic states", "method": {"name": "r²SCAN, with Löwdin's projections of the states", "program": "our DFT code", "known_error": "In our tests on 61 crystals, our DFT code and VASP agreed within 0.05 eV on a centre and 1 point on a share nine times in ten, but another choice of orbitals often changes a share by 10 to 60% of itself, and typically moves a centre by 0.1 eV, or by 0.3 for an early metal's d and 0.7 for a metal's p."}, "notes": ["Our DFT code projects the states on free atoms' orbitals, made orthogonal by Löwdin's method, and our own script averages over energy, so counts and shares are approximate.", "A shell's centre is the mean energy of the middle 80% of its filled states, over all its element's atoms, and its marks are the means around their 10% and 90% points. Its count includes its share of the bonds, so a formally empty shell has one too.", "Energies are from the Fermi level, and states are counted down to −12 eV, or −17 for Ge 4s and Ge 4p. A shell may have gaps between its marks, so its centre is a mean and needn't be a level. Weight in a distant band can pull a mark far out, and the centre too.", "Densities of states are of both spins, and are converged to about 5%, except beside narrow peaks and in dips. Those at the Fermi level are averaged over about 0.1 eV, so beside a steep edge they take in its tail.", "The rest of the states lies in shells that aren't named, such as most elements' outer s, or in no orbital, as between the atoms. Most metals' empty p shells aren't projected on, so their neighbours' counts and shares take in part of that weight.", "The empty d shell of Sr is projected on for the shares, and not for the counts.", "The d shell of Sr is wide enough to take in part of the neighbours' states, so its weight at the Fermi level can be too high.", "These states are calculated without spin–orbit coupling, which would split Au 5d."], "structure": {"cell": {"a": 4.31, "c": 10.086}, "sites": [["Sr", "2g", 0, 0.5, 0.2454], ["Cu", "1a", 0, 0, 0], ["Cu", "1b", 0.5, 0.5, 0], ["Cu", "2g", 0, 0.5, 0.6352], ["Au", "1c", 0.5, 0.5, 0.5], ["Ge", "1d", 0, 0, 0.5], ["Ge", "2g", 0, 0.5, 0.877]], "relaxed_in": "r²SCAN", "starting_structure": "a calculated one from the Alexandria database"}, "values": {"filled_shells": {"Cu 3d": {"electrons_per_atom": 9.7, "centre_eV": -3.12, "lower_mark_eV": -4.2, "upper_mark_eV": -2.2}, "Au 5d": {"electrons_per_atom": 9.8, "centre_eV": -4.87, "lower_mark_eV": -5.7, "upper_mark_eV": -2.6}, "Ge 4s": {"electrons_per_atom": 1.6, "centre_eV": -8.54, "lower_mark_eV": -9.9, "upper_mark_eV": -2.8}, "Ge 4p": {"electrons_per_atom": 3.6, "centre_eV": -2.66, "lower_mark_eV": -5.3, "upper_mark_eV": -0.5}}, "states_at_the_fermi_level_per_eV_per_atom": 0.37, "mean_states_per_eV_per_atom_in_ranges_from_the_fermi_level": {"−1.5 to 0 eV": 0.48, "−0.3 to 0 eV": 0.37, "0 to 0.3 eV": 0.37, "0 to 1.5 eV": 0.33}, "shares_at_the_fermi_level_percent": {"Ge 4p": 48, "Sr 4d": 20, "Cu 3d": 15, "Au 5d": 3, "Ge 4s": 2, "the rest": 12}, "states_at_the_fermi_level_per_eV_per_atom_of_its_element": {"Sr 4d": 0.37, "Cu 3d": 0.14, "Au 5d": 0.097, "Ge 4s": 0.031, "Ge 4p": 0.59}}, "ground_state": {"method": "r²SCAN", "program": "our DFT code", "energy_above_hull_meV_per_atom": 74, "magnetic_order": "none"}, "notes_on_the_results": {"notes": ["Within 1.5 eV of the Fermi level the density of states, per eV and atom and averaged over about 0.1 eV, is highest (0.57) at −1.35 eV. Within 1.5 eV of the Fermi level it is lowest (0.24) at +1.45 eV."]}, "run_times": {"this_property": ["Our DFT code, r²SCAN single point with density of states, 2 runs (10 atoms, 256 k-points, 1,575-point k-mesh for the density of states): 38 to 51 s each on 16 vCPUs (Intel Xeon).", "Of these, the runs added for the analysis of the shells (methods run: r²SCAN) used 14 vCPU-minutes.", "Of these, the runs added for the analysis of the Fermi level (methods run: r²SCAN) used 10 vCPU-minutes.", "A calculation may also rest on runs that weren't added for it."]}}